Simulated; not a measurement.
{"property": "core-level binding energies and their shifts (XPS)", "surface": "hydroxylated hexagonal La₂O₃(0001), with 10.0 OH per nm²", "species": "What this step leaves on the surface.", "step": "Surface group's replacement, on hydroxylated hexagonal La₂O₃(0001), with 10.0 OH per nm²: H₂S replaces a surface OH with SH, releasing H₂O", "equation": "OH* + H₂S → SH* + H₂O", "notation": "A star marks what is bound to the surface.", "molecules": ["H₂S, hydrogen sulfide", "H₂O, water"], "structure_from": "r²SCAN+rVV10 in our DFT code relaxed it, after a search with a learned potential. In that functional the step's energy is -0.29 eV, where a negative one is downhill. That doesn't show that the step occurs, and the product may have lower forms.", "series": ["Core levels after a step on several surfaces: H₂S replaces a surface OH with SH, releasing H₂O, changing the surface", "Core levels after a step on hydroxylated hexagonal La₂O₃(0001), with 10.0 OH per nm²: HY replaces a surface OH with Y, releasing H₂O, changing the molecule HY"], "slab": "The slab was cut from the bulk crystal, with 2 layers of five planes, of which the lowest is held. Water was split on it, at places that were sought with the learned potential PET-MAD and ranked in r²SCAN+rVV10. Its top layer is an oxyhydroxide, with one OH in twelve buried. Its back is bare and relaxed. Here its cell has 59 O, 36 La, 12 H and S in all, on 1.20 nm², which makes 0.83 of the added species per nm². The ending has many forms. This is the lowest that a search found in this cell, and an adsorbate may bring about a lower one. The clean face is metastable, as a rearranged form of a slab of 108 atoms lies about 0.2 eV lower in r²SCAN+rVV10.", "definition": "A binding energy is the energy that takes one electron out of that atom's core shell, with the other electrons relaxed and the nuclei held, as in the main line of an X-ray photoelectron spectrum (XPS). It counts from the clean face's vacuum level, with the substrate's own lines held where they are on the clean face, as spectra are aligned in practice. A measured spectrum counts from the sample's Fermi level, and so lies several eV lower, so it's the distances between the lines here, the substrate's included, that compare with one. A shift is this line less the other, so that a positive one is a higher binding energy. Its initial-state part is the change in the depth of the shell's Kohn–Sham level without a hole, and its final-state part is the rest, which is negative where the hole is better screened. Satellites, multiplets and vibrations are left out.", "method": "Plane-wave PAW DFT in VASP 6.6.1, in r²SCAN, HSE06 and PBEsol, all on that one structure, with a cutoff of 450 eV, real-space projectors, Gaussian smearing of 0.05 eV, the Γ point, and the Coulomb kernel cut off across the vacuum. The PAW files are O, La, H and S_GW. Each energy is the difference of two self-consistent total energies, with and without the hole (ΔSCF). The hole is spherical and has no spin, and the rest of the core is frozen. The runs have no spin. The electron leaves the slab. Our own classical correction turns the thin slab, with a hole in every cell, into a thick solid with one hole. It treats the hole as a charge in a layered dielectric (after Komsa and Pasquarello, Phys. Rev. Lett. 110, 095505, 2013), whose permittivity is the slab's own answer to a field in r²SCAN. With a hole the bands' fillings are held, with few or no empty bands, so VASP's warnings of too few bands and of their order are expected. The energy is minimised until a step gains under 3 meV, or for at most 16 steps (twice, if those still gain over 30), in PBEsol from the ground state's orbitals, and then in each other functional from the last one's. That aims at the state which grows out of the ground state, though where the hole pulls an empty level down, electrons can drift into it. Charges are Bader's, from critic2, and count the hole's own. They're only a rough guide to a shift, since a hole makes its atom's basin swell, and the border between two atoms of one element moves easily. So a species' gain of Bader electrons overstates what the hole draws from the slab, most of all where its atom is bonded to the surface. A bond here is a distance within about 0.4 Å of the sum of two covalent radii.", "scale": "The calculation gives only differences, so each functional is made to match one measured line of each element, which no shift depends on: S 2p3/2 at 170.2 eV in H2S gas (as given by Jolly, 1980); O 1s at 539.9 eV in H2O gas (as given by Ozaki et al., 2016).", "known_errors": "Our lab check was on OH, water and small molecules on oxides, half of them on TiO₂. r²SCAN missed 14 measured shifts between two lines of one element in one sample by 0.30 eV on average, or 11% of their mean size (HSE06 by 0.31 eV and PBEsol by 0.29 eV), and by 1.1 at most, and had the right sign in 14 of the 14 of 0.2 eV or more. It missed 4 distances between lines of unlike elements by 0.34 eV on average, or 0.16% (HSE06 by 0.26 eV and PBEsol by 0.53 eV), and by 0.5 at most. That met our own marks. It had no case like this one, with such a species on this sort of substrate, so these values' errors may be larger. On the molecules by which we chose the PAW files, r²SCAN's shifts differed on average from those of all-electron PySCF, whose whole core relaxes, by 0.29 eV for S (6%; 6 molecules; 0.05 eV in the final-state part alone) and 0.03 eV for O (2%; 8 molecules; 0.05 eV in the final-state part alone). In tests on a few insulators and semiconductors, a line moved by 0.03 eV on average and 0.16 at most with the holes twice as far apart, at the same coverage (21 holes, in PBEsol); by 0.03 eV on average and 0.10 at most with a thicker slab (9 holes, in PBEsol); by 0.01 eV on average and 0.08 at most with a finer k-mesh (15 holes, in PBEsol); by 0.03 eV on average and 0.13 at most with a cutoff of 600 eV and exact projectors (9 holes, in r²SCAN). Between our thin slabs of one compound, the distance of the substrate's own lines from each other varies by up to about 0.4 eV (0.7 in SrTiO₃). No shift of a surface species from a free molecule was checked against measurements, and such a one also has the error of the face's vacuum level. The lines are for this coverage, and include the field of the species in the other cells. In three PBEsol tests outside metals, a quarter of the coverage moved a line by 0.14 to 0.37 eV, or 14 to 27% of the species' change to the vacuum level. A line also depends on its structure: bonds 0.02 Å shorter moved one molecule's Hf 4f by 0.22 eV.", "not_calculated": "La's line, which charge transfer splits in two.", "substrate": {"about": "Its own lines are of a hole on one atom near the clean slab's middle, which is only 6 Å under its outermost atoms, moved by their initial-state shifts to the mean of that element's atoms there.", "doubt": "The energy of the hole in O was slow to settle, so such a line, and the shifts from it, are less sure.", "binding_energy_eV": {"O 1s": {"r²SCAN": 532.08, "HSE06": 532.0, "PBEsol": 532.34}}, "standard_deviation_of_those_atoms'_levels_in_r²SCAN_eV": {"O": 0.11}, "electronic_permittivity_in_the_slab's_middle_in_r²SCAN": 4.2, "change_of_the_vacuum_level_from_the_clean_face's_in_r²SCAN_eV": 0.4}, "lines": [{"line": "S 2p3/2", "atom": "S1", "which_is": "S in SH, bonded to H, and to 2 La of the surface", "atoms_like_it_with_itself": 1, "bond_lengths_ang": {"H": [1.34], "surface La": [3.09, 3.19]}, "hydrogen_bonds": ["accepted from O, 2.46 Å from the H"], "height_over_the_clean_face's_outermost_heavy_atom_ang": 0.8, "doubt": "Its energy was slow to settle, as La₂O₃'s is without a hole too, and so is a little less sure.", "binding_energy_eV": {"r²SCAN": 165.32, "HSE06": 165.33, "PBEsol": 165.4}, "shifts": [{"from": "free H2S's S bonded to 2 H", "eV": {"r²SCAN": -4.88, "HSE06": -4.87, "PBEsol": -4.8}, "initial-state_part_in_r²SCAN_eV": -2.47, "final-state_part_in_r²SCAN_eV": -2.41}], "in_r²SCAN": {"bader_charge_without_and_with_the_hole_e": [-0.59, -0.33], "species'_gain_of_bader_electrons_with_the_hole": 0.24, "correction_for_the_hole's_images_already_included_eV": 3.1}}], "agreement_of_the_functionals": {"shifts_whose_sign_they_agree_on": 1, "shifts_whose_sign_they_disagree_on": 0, "their_mean_span": "0.08 eV, or 2% of the shifts' mean size"}, "structure": {"about": "In Å, with z along the outward normal. The atoms with lines are numbered, and the rest of the species and the slab's nearest atoms follow.", "cell_ang": [[11.786, 0.0, 0.0], [-5.893, 10.207, 0.0], [0.0, 0.0, 23.0]], "atoms": ["S1 0.00 0.00 0.00", "H -1.08 0.70 0.38", "H -0.47 2.65 -0.72", "H -2.76 -0.57 -0.64", "H 2.44 0.31 -0.19", "H 1.15 -2.49 -0.17", "O -2.92 -0.33 -1.56", "O -0.48 2.82 -1.66", "La -0.82 -1.69 -2.45", "O 2.96 0.31 -1.00", "La 1.24 1.33 -2.61", "O 1.28 -2.79 -1.07", "La -2.72 1.85 -2.60"]}, "run_times": ["the ground state of a slab in VASP, in PBEsol and then r²SCAN and then HSE06, with its answer to a field (108 atoms): 4,444 s on 16 vCPUs (AMD EPYC).", "a core hole of a slab in VASP, in PBEsol and then r²SCAN and then HSE06 (108 atoms): 2,158 s on 16 vCPUs (Intel Xeon)."]}